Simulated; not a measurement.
{"formula": "BaCa3Si10O6N12", "space_group": "P1", "property": "electronic permittivity and Born charges", "method": {"name": "HSE06 perturbation theory, with the ions held, on the structure from r²SCAN", "program": "dft", "known_error": "In our tests of HSE06 on 19 crystals without moments, the electronic permittivity was typically 2% from the measured one, and at worst 35% too low."}, "notes": ["The indices and the reflectance, at normal incidence, hold well below the gap and above the vibrations, and the polarisability is by Clausius and Mossotti's relation. A single permittivity is a mean over directions, and the single index and the reflectance follow from the mean electronic permittivity. The principal indices are listed lowest first, and the birefringence is their spread.", "Tensors have x along a and y in the plane of a and b, and a Born tensor is that of the atom at its site's listed position, with a row for each direction of the field. An element's sites are numbered in the structure's order.", "The structure's stability wasn't tested in HSE06.", "The remaining notes are on the crystal's structure and ground state.", "The gap in r²SCAN is typically 20 to 30% too narrow, by our tests."], "caution": "Some of these results are doubtful; see the notes after them.", "values": {"electronic_permittivity": 3.56, "refractive_index": 1.89, "principal_refractive_indices": [1.863, 1.884, 1.91], "birefringence": 0.047, "reflectance_below_the_gap": 0.094, "electronic_polarisability_Å3_per_formula_unit": 42.4, "electronic_permittivity_tensor": [[3.62, 0.04, -0.03], [0.04, 3.57, 0], [-0.03, 0, 3.48]], "born_charges_e": [{"site": "Ba", "mean": 2.67, "tensor": [[2.61, 0.02, -0.03], [0.01, 3.0, 0], [-0.07, 0, 2.41]]}, {"site": "Ca1", "mean": 2.52, "tensor": [[2.28, 0.27, -0.09], [0.25, 2.37, -0.17], [-0.12, -0.18, 2.91]]}, {"site": "Ca2", "mean": 2.52, "tensor": [[2.27, 0.25, -0.07], [0.23, 2.4, 0.2], [-0.05, 0.21, 2.89]]}, {"site": "Ca3", "mean": 2.58, "tensor": [[2.31, 0.35, -0.06], [0.39, 2.47, 0], [-0.07, 0, 2.95]]}, {"site": "Si1", "mean": 3.25, "tensor": [[3.29, 0.03, -0.05], [0, 3.22, 0.22], [-0.04, 0.1, 3.24]]}, {"site": "Si2", "mean": 3.18, "tensor": [[3.35, -0.01, -0.05], [0.02, 3.26, -0.27], [-0.01, -0.19, 2.92]]}, {"site": "Si3", "mean": 3.19, "tensor": [[3.32, 0.09, -0.11], [0.04, 3.15, -0.04], [0.01, 0.12, 3.11]]}, {"site": "Si4", "mean": 3.18, "tensor": [[3.29, 0.08, 0.04], [0.06, 3.06, 0.04], [-0.05, -0.1, 3.2]]}, {"site": "Si5", "mean": 3.26, "tensor": [[3.45, -0.01, 0.08], [-0.01, 3.14, 0], [0.06, 0, 3.19]]}, {"site": "Si6", "mean": 3.1, "tensor": [[3.35, 0, -0.07], [-0.01, 3.27, 0.01], [-0.08, 0.01, 2.69]]}, {"site": "Si7", "mean": 3.19, "tensor": [[3.3, -0.11, -0.1], [-0.06, 3.18, 0.05], [0.01, -0.12, 3.09]]}, {"site": "Si8", "mean": 3.18, "tensor": [[3.27, -0.1, 0.05], [-0.08, 3.08, -0.04], [-0.05, 0.12, 3.19]]}, {"site": "Si9", "mean": 3.25, "tensor": [[3.28, -0.05, 0.01], [-0.05, 3.22, -0.23], [-0.08, -0.09, 3.23]]}, {"site": "Si10", "mean": 3.18, "tensor": [[3.35, 0, -0.06], [-0.04, 3.28, 0.28], [-0.02, 0.19, 2.92]]}, {"site": "O1", "mean": -2.06, "tensor": [[-1.8, -0.04, -0.05], [-0.07, -1.91, -0.28], [-0.08, -0.28, -2.48]]}, {"site": "O2", "mean": -2.11, "tensor": [[-1.62, -0.27, 0.1], [-0.29, -1.69, 0.34], [0.13, 0.32, -3.03]]}, {"site": "O3", "mean": -2.17, "tensor": [[-1.75, -0.26, 0.1], [-0.27, -1.59, 0], [0.14, 0, -3.16]]}, {"site": "O4", "mean": -2.06, "tensor": [[-1.77, -0.02, -0.03], [-0.01, -1.98, 0.01], [-0.04, 0.01, -2.42]]}, {"site": "O5", "mean": -2.12, "tensor": [[-1.59, -0.24, 0.1], [-0.22, -1.74, -0.38], [0.14, -0.38, -3.03]]}, {"site": "O6", "mean": -2.07, "tensor": [[-1.81, -0.03, -0.04], [0.01, -1.91, 0.29], [-0.04, 0.29, -2.48]]}, {"site": "N1", "mean": -2.5, "tensor": [[-2.85, 0.09, -0.27], [0.11, -2.74, -0.54], [-0.35, -0.46, -1.91]]}, {"site": "N2", "mean": -2.51, "tensor": [[-2.89, 0.12, 0.32], [0.14, -2.69, 0.57], [0.36, 0.49, -1.96]]}, {"site": "N3", "mean": -2.46, "tensor": [[-2.82, 0.11, 0.21], [0.11, -2.59, 0.65], [0.22, 0.54, -1.97]]}, {"site": "N4", "mean": -2.46, "tensor": [[-2.78, 0.15, -0.18], [0.15, -2.57, -0.65], [-0.18, -0.53, -2.03]]}, {"site": "N5", "mean": -2.44, "tensor": [[-2.03, -0.23, 0.04], [-0.31, -2.1, 0.03], [0.07, 0.04, -3.18]]}, {"site": "N6", "mean": -2.47, "tensor": [[-2.83, -0.07, 0.21], [-0.08, -2.59, -0.66], [0.22, -0.56, -1.98]]}, {"site": "N7", "mean": -2.45, "tensor": [[-2.78, -0.13, -0.2], [-0.13, -2.56, 0.65], [-0.19, 0.52, -2.02]]}, {"site": "N8", "mean": -2.43, "tensor": [[-2.04, 0.21, 0.04], [0.29, -2.08, -0.05], [0.07, -0.05, -3.16]]}, {"site": "N9", "mean": -2.51, "tensor": [[-2.89, -0.11, 0.34], [-0.12, -2.68, -0.57], [0.37, -0.49, -1.95]]}, {"site": "N10", "mean": -2.49, "tensor": [[-2.85, -0.09, -0.29], [-0.1, -2.73, 0.55], [-0.36, 0.48, -1.9]]}, {"site": "N11", "mean": -2.47, "tensor": [[-2.8, 0.01, 0.22], [0.01, -2.91, -0.01], [0.2, 0, -1.71]]}, {"site": "N12", "mean": -2.48, "tensor": [[-2.81, 0, -0.12], [0.01, -3.03, 0], [-0.12, -0.01, -1.6]]}]}, "structure": {"cell": {"a": 4.841, "b": 7.093, "c": 12.474, "alpha": 73.11, "beta": 84.8, "gamma": 70.55}, "sites": [["Ba", "1a", 0.0068, 0.0006, 0.0006], ["Ca", "1a", 0.242, 0.5839, 0.5282], ["Ca", "1a", 0.5961, 0.9045, 0.5269], ["Ca", "1a", 0.9112, 0.2688, 0.4844], ["Si", "1a", 0.092, 0.6381, 0.2512], ["Si", "1a", 0.0998, 0.9005, 0.7291], ["Si", "1a", 0.2813, 0.316, 0.1203], ["Si", "1a", 0.2917, 0.4474, 0.8629], ["Si", "1a", 0.4733, 0.8647, 0.2696], ["Si", "1a", 0.4804, 0.151, 0.7097], ["Si", "1a", 0.6568, 0.5675, 0.1193], ["Si", "1a", 0.6676, 0.6975, 0.8622], ["Si", "1a", 0.8533, 0.1107, 0.2515], ["Si", "1a", 0.8602, 0.3809, 0.7306], ["O", "1a", 0.091, 0.8928, 0.5996], ["O", "1a", 0.0913, 0.5083, 0.3804], ["O", "1a", 0.4345, 0.7938, 0.4035], ["O", "1a", 0.4343, 0.2217, 0.5737], ["O", "1a", 0.775, 0.1112, 0.3797], ["O", "1a", 0.7777, 0.5247, 0.6017], ["N", "1a", 0.0171, 0.532, 0.1528], ["N", "1a", 0.0267, 0.6979, 0.8271], ["N", "1a", 0.2104, 0.1022, 0.2149], ["N", "1a", 0.2241, 0.3403, 0.7592], ["N", "1a", 0.2614, 0.2997, 0.9897], ["N", "1a", 0.419, 0.6869, 0.2119], ["N", "1a", 0.4397, 0.9093, 0.7579], ["N", "1a", 0.5575, 0.7187, 0.9885], ["N", "1a", 0.6349, 0.481, 0.8286], ["N", "1a", 0.6251, 0.3173, 0.1519], ["N", "1a", 0.8176, 0.8844, 0.2308], ["N", "1a", 0.8315, 0.1348, 0.7405]], "relaxed_in": "r²SCAN", "starting_structure": "a calculated one from the Materials Project"}, "ground_state": {"method": "r²SCAN", "program": "dft", "energy_above_hull_meV_per_atom": 4, "magnetic_order": "none"}, "notes_on_the_results": {"notes": ["Those differ slightly, which adds to the error of any difference between the runs, and can by itself fail a check.", "The field's k-mesh was a little too coarse. So HSE06's response is corrected by two thirds of the change that r²SCAN shows from that mesh to a converged one, since HSE06's electronic permittivity changed by about that share in our tests. Uncorrected, the mean electronic permittivity is 3.54."]}, "run_times": {"this_property": ["HSE06 single point (32 atoms, 8 k-points): 36 s on 16 vCPUs (Intel Xeon).", "HSE06 DFPT permittivity and Born charges with their ground state (32 atoms, 8 k-points): 15 min on 16 vCPUs (Intel Xeon).", "r²SCAN DFPT permittivity and Born charges with their ground state (32 atoms, 8 k-points): 85 s on 16 vCPUs (Intel Xeon).", "r²SCAN DFPT permittivity and Born charges with their ground state (32 atoms, 24 k-points, further k-points of its own for the field's response): 50 s on 16 vCPUs (Intel Xeon).", "Together these used 4.8 vCPU-hours."]}}